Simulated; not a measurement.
{"material": "amorphous SiO₂/largely crystalline HfO₂ with an oxide layer of 75% Ba and 25% Ca", "family": "dipole layers between amorphous silica and largely crystalline hafnia", "design": {"dopant": "Ca", "codopant": "Ba", "share": 75}, "added_cations_1e14_per_cm2": {"Ba": 5.44, "Ca": 1.81}, "method": "Learned potentials made this structure. NEP89 quenched the two films, and PET-MAD relaxed them, and then, with every mass set to 25 u, melted the middle of the stack at 5000 K, held it at 3200 K for 4.5 ps, cooled it to 1400 K in 9 ps and then to 100 K, and relaxed it. r²SCAN at 500 eV (PAW, Γ point, dipole correction) then relaxed it for up to 12 steps, towards 0.12 eV/Å. Atoms tagged 0 stayed where the potentials put them, and those tagged 2 moved as one body. The undoped stacks' and crystalline oxides' values were calculated beforehand in the DFT code, with the same PAW files. A threshold shift is the vacuum step of a blank, which is the same stack with a layer of HfO₂, less this stack's.", "check_against_measurements": "This method missed its check: for six elements, differences between mean shifts were 0.32 V off, where 0.25 was allowed and predicting no change gives 0.44. That supports a large change's direction, and not its size. The other quantities are unchecked. No measured shift was compared for Ba. No measured shift was compared for Ca.", "limits": "There is no silicon channel, gate metal or fixed charge, and the layer was put at the interface by hand. The potentials have no explicit long-range electrostatics. PET-MAD's energies favour large dipoles more than r²SCAN's do, so it probably exaggerates differences between layers. The slab's free faces can set its gap. The melt's height is fixed by an assumed volume for each oxide, which the added thickness mostly repeats.", "note": "This is one small glass. Its step scatters from glass to glass by 0.6 to 1.2 V, depending on the layer, so only the mean of many is a prediction. A state's shares are as the DFT code divides it among the atoms, and another division would give other shares.", "zero_of_the_shifts": "The blank only adds HfO₂ to HfO₂, which should shift nothing, yet its vacuum step lies 0.26 ± 0.05 V from that of the stack with no layer, for an unknown cause. So the zero of these shifts is unsure by about that much, and those from the blank were mostly more negative than the measured ones.", "threshold_shift_of_all_cells_V": {"mean": -1.33, "standard_error": 0.085, "cells": 128, "mean_from_the_stack_with_no_layer": -1.065}, "r2SCAN": {"vacuum_step_hafnia_less_silica_eV": 1.56, "slab_gap_eV": 3.469, "highest_filled_state_shares": {"Si": 0.0, "O": 0.95, "Hf": 0.05, "Ba": 0.0, "Ca": 0.0}, "lowest_empty_state_shares": {"Si": 0.3, "O": 0.62, "Hf": 0.0, "Ba": 0.07, "Ca": 0.01}, "threshold_shift_V": -1.956, "largest_force_left_eV_per_angstrom": 0.054, "dopants": {"Ba": {"effective_coordination_number": 6.51, "oxygen_bond_angstrom": 2.758, "share_of_its_oxygens_on_Si": 0.64, "share_of_its_oxygens_on_Hf": 0.58}, "Ca": {"effective_coordination_number": 3.57, "oxygen_bond_angstrom": 2.299, "share_of_its_oxygens_on_Si": 0.71, "share_of_its_oxygens_on_Hf": 0.29}}, "Si_O_Si_bridges": 41, "oxygens_on_one_Si": 15, "O_O_bonds": 0}, "structure_from_the_learned_potentials": {"cell_angstrom": [10.5, 10.5, 30.0], "elements": "Si O O Si Si Si Si O O Si Si O Si O O O O O O Si O O Si O O O O Si O Si O Si O O O O O O Si O O O Si O Si O Si Si O Si O Si Si O O Si O O O O O O O Si O Si O O O O O O O O O O Hf O O O O O O Hf Hf O Hf Hf Hf Hf O Hf O O Hf Hf Hf O O O O O O Hf Hf O O O O O O O Hf O O Hf O O O O O Hf O Hf O O O O O O O Hf O Hf O Hf Hf O O O Hf O Hf Hf O Ba Ba O O O O Ca Ba O Ba Ba O Ca Ba O", "tags": "1110011111001010100011011001101010001010101110000111001010011011011101011112112112111111121112112111212211211121221112212111221212211211211122111111111111111111", "positions_angstrom": [[8.914, 9.052, 16.758], [2.291, 4.214, 11.733], [4.492, 4.694, 10.268], [3.596, 3.694, 6.47], [5.059, 10.08, 8.29], [9.048, 3.888, 11.55], [3.823, 4.801, 11.719], [8.795, 5.496, 11.774], [10.471, 8.563, 16.893], [0.816, 7.154, 17.06], [6.963, 6.134, 8.058], [6.933, 4.547, 8.348], [9.859, 6.414, 10.862], [4.485, 0.013, 5.08], [8.942, 3.008, 12.874], [4.47, 0.942, 7.594], [5.372, 0.753, 11.93], [0.477, 1.61, 7.737], [4.698, 9.013, 7.143], [1.615, 8.083, 6.929], [4.714, 4.134, 12.852], [10.16, 6.098, 9.244], [4.222, 6.594, 6.423], [0.002, 3.992, 10.923], [7.852, 3.414, 10.61], [10.227, 4.294, 7.08], [6.672, 10.283, 8.457], [5.0, 7.264, 12.641], [8.49, 2.434, 15.239], [5.058, 1.201, 6.077], [9.564, 0.239, 12.331], [3.952, 9.093, 5.679], [10.259, 10.474, 9.64], [4.401, 7.62, 5.143], [2.312, 8.982, 5.72], [0.42, 6.954, 6.857], [1.318, 6.899, 15.542], [8.428, 6.353, 7.355], [4.293, 3.264, 9.49], [5.656, 6.439, 7.166], [8.51, 8.85, 15.195], [4.059, 3.789, 8.018], [5.318, 9.875, 11.213], [3.108, 2.464, 10.212], [7.123, 3.196, 9.219], [4.502, 2.638, 5.626], [7.608, 0.792, 7.558], [0.862, 3.185, 7.554], [8.03, 2.126, 8.429], [7.289, 7.743, 10.759], [7.968, 8.214, 17.789], [1.484, 3.231, 10.546], [9.959, 5.845, 7.596], [2.048, 3.235, 6.454], [0.654, 6.716, 11.733], [10.395, 0.1, 7.991], [6.8, 9.27, 10.947], [1.39, 3.783, 8.981], [3.802, 5.15, 5.822], [4.478, 9.748, 9.765], [4.537, 8.754, 12.155], [8.996, 0.065, 7.129], [0.964, 1.801, 11.154], [9.568, 3.259, 14.378], [0.916, 9.347, 7.73], [0.22, 0.33, 11.229], [5.706, 2.488, 9.528], [6.5, 6.981, 12.015], [6.688, 1.162, 6.242], [3.731, 6.418, 11.989], [2.917, 7.122, 7.338], [6.801, 7.059, 9.381], [3.488, 10.251, 20.757], [9.502, 2.44, 19.812], [0.557, 2.31, 17.672], [6.714, 0.277, 24.92], [7.081, 3.197, 16.463], [6.894, 8.095, 20.628], [8.644, 6.054, 23.28], [1.232, 3.9, 20.314], [1.693, 10.198, 18.56], [9.908, 4.013, 22.538], [6.811, 4.877, 15.251], [7.574, 3.892, 19.449], [0.124, 4.144, 18.618], [5.942, 3.83, 18.109], [3.943, 4.442, 18.158], [5.253, 6.82, 20.377], [0.105, 2.4, 21.572], [5.241, 5.854, 23.789], [9.19, 7.486, 21.149], [5.567, 2.301, 21.997], [3.982, 5.137, 20.039], [3.554, 9.445, 23.748], [3.048, 1.123, 19.272], [10.338, 5.938, 21.962], [7.58, 7.632, 22.574], [3.866, 2.412, 20.701], [8.606, 3.814, 17.751], [4.37, 5.567, 16.635], [6.626, 4.855, 24.764], [2.094, 7.477, 18.002], [0.346, 7.555, 23.044], [5.474, 9.896, 23.729], [2.652, 8.57, 19.637], [6.899, 5.841, 19.358], [7.388, 2.72, 22.83], [9.278, 5.154, 20.072], [3.457, 2.511, 17.706], [6.214, 6.07, 22.074], [1.966, 2.517, 22.664], [3.704, 7.607, 21.452], [2.718, 0.589, 22.492], [6.039, 7.924, 23.9], [2.789, 4.121, 14.84], [8.499, 7.004, 19.322], [6.615, 2.424, 20.288], [6.359, 0.309, 22.112], [4.6, 4.141, 22.766], [2.674, 1.145, 15.554], [3.487, 6.585, 24.292], [2.878, 4.098, 21.634], [4.527, 7.917, 18.939], [10.379, 0.64, 18.807], [8.522, 9.311, 23.191], [9.866, 0.845, 22.635], [0.502, 2.521, 14.6], [8.878, 2.441, 24.869], [6.59, 1.343, 17.007], [1.814, 5.68, 22.257], [4.434, 1.331, 23.316], [1.864, 2.854, 16.138], [10.217, 6.227, 17.937], [8.156, 0.97, 23.75], [9.1, 0.076, 17.314], [10.205, 9.276, 21.884], [8.28, 4.096, 23.965], [1.867, 4.507, 17.588], [1.293, 1.118, 20.532], [5.075, 10.218, 15.06], [2.437, 7.713, 23.047], [1.432, 9.644, 22.796], [4.695, 1.052, 16.381], [4.81, 4.73, 14.847], [8.888, 7.759, 10.837], [3.28, 1.686, 12.978], [7.331, 0.521, 13.763], [9.443, 9.978, 20.102], [5.064, 6.823, 14.167], [9.737, 4.856, 14.551], [1.452, 9.911, 11.812], [1.262, 5.55, 13.782], [2.247, 8.114, 10.393], [5.227, 2.816, 15.364], [4.149, 8.111, 16.388], [6.76, 10.4, 19.349], [1.112, 8.09, 20.682], [8.062, 6.389, 14.296], [0.482, 10.016, 14.437], [4.321, 0.056, 18.123]]}, "structure_after_r2SCAN": {"cell_angstrom": [10.5, 10.5, 30.0], "elements": "Si O O Si Si Si Si O O Si Si O Si O O O O O O Si O O Si O O O O Si O Si O Si O O O O O O Si O O O Si O Si O Si Si O Si O Si Si O O Si O O O O O O O Si O Si O O O O O O O O O O Hf O O O O O O Hf Hf O Hf Hf Hf Hf O Hf O O Hf Hf Hf O O O O O O Hf Hf O O O O O O O Hf O O Hf O O O O O Hf O Hf O O O O O O O Hf O Hf O Hf Hf O O O Hf O Hf Hf O Ba Ba O O O O Ca Ba O Ba Ba O Ca Ba O", "tags": "1110011111001010100011011001101010001010101110000111001010011011011101011112112112111111121112112111212211211121221112212111221212211211211122111111111111111111", "positions_angstrom": [[8.821, 9.038, 16.707], [2.276, 4.231, 11.693], [4.493, 4.681, 10.25], [3.596, 3.694, 6.47], [5.059, 10.08, 8.29], [9.035, 3.897, 11.531], [3.807, 4.813, 11.69], [8.778, 5.502, 11.74], [10.371, 8.537, 16.849], [0.707, 7.124, 16.997], [6.963, 6.134, 8.058], [6.933, 4.547, 8.348], [9.842, 6.428, 10.853], [4.485, 0.013, 5.08], [8.929, 2.988, 12.828], [4.47, 0.942, 7.594], [5.345, 0.766, 11.905], [0.477, 1.61, 7.737], [4.698, 9.013, 7.143], [1.615, 8.083, 6.929], [4.691, 4.159, 12.826], [10.161, 6.108, 9.234], [4.222, 6.594, 6.423], [-0.013, 4.0, 10.902], [7.833, 3.426, 10.599], [10.227, 4.294, 7.08], [6.672, 10.283, 8.457], [4.972, 7.263, 12.626], [8.412, 2.392, 15.176], [5.058, 1.201, 6.077], [9.575, 0.192, 12.326], [3.952, 9.093, 5.679], [10.258, 10.471, 9.631], [4.401, 7.62, 5.143], [2.312, 8.982, 5.72], [0.42, 6.954, 6.857], [1.22, 6.922, 15.465], [8.428, 6.353, 7.355], [4.284, 3.249, 9.49], [5.656, 6.439, 7.166], [8.429, 8.791, 15.144], [4.059, 3.789, 8.018], [5.299, 9.88, 11.208], [3.094, 2.454, 10.201], [7.113, 3.194, 9.215], [4.502, 2.638, 5.626], [7.608, 0.792, 7.558], [0.862, 3.185, 7.554], [8.03, 2.126, 8.429], [7.272, 7.746, 10.761], [7.861, 8.215, 17.73], [1.47, 3.231, 10.545], [9.959, 5.845, 7.596], [2.048, 3.235, 6.454], [0.637, 6.731, 11.72], [10.395, 0.1, 7.991], [6.781, 9.274, 10.938], [1.39, 3.783, 8.981], [3.802, 5.15, 5.822], [4.466, 9.743, 9.752], [4.52, 8.758, 12.146], [8.996, 0.065, 7.129], [0.931, 1.807, 11.134], [9.516, 3.208, 14.346], [0.916, 9.347, 7.73], [0.224, 0.323, 11.227], [5.699, 2.474, 9.503], [6.475, 6.993, 12.01], [6.688, 1.162, 6.242], [3.721, 6.434, 11.924], [2.917, 7.122, 7.338], [6.788, 7.06, 9.375], [3.346, 10.224, 20.682], [9.38, 2.434, 19.747], [0.456, 2.294, 17.603], [6.583, 0.265, 24.852], [7.002, 3.146, 16.417], [6.773, 8.069, 20.538], [8.512, 6.042, 23.211], [1.109, 3.89, 20.247], [1.572, 10.173, 18.502], [9.777, 4.001, 22.47], [6.74, 4.851, 15.244], [7.467, 3.878, 19.388], [0.018, 4.131, 18.553], [5.843, 3.794, 18.037], [3.852, 4.412, 18.11], [5.126, 6.798, 20.308], [-0.026, 2.39, 21.523], [5.11, 5.842, 23.721], [9.057, 7.481, 21.096], [5.43, 2.307, 21.944], [3.872, 5.106, 19.979], [3.423, 9.433, 23.679], [2.927, 1.098, 19.205], [10.206, 5.931, 21.9], [7.449, 7.62, 22.505], [3.728, 2.379, 20.644], [8.501, 3.784, 17.69], [4.272, 5.549, 16.595], [6.495, 4.843, 24.695], [1.973, 7.433, 17.95], [0.215, 7.542, 22.975], [5.343, 9.884, 23.661], [2.527, 8.537, 19.593], [6.764, 5.821, 19.277], [7.256, 2.708, 22.762], [9.16, 5.163, 19.99], [3.365, 2.482, 17.637], [6.079, 6.065, 22.001], [1.834, 2.505, 22.596], [3.576, 7.589, 21.375], [2.587, 0.576, 22.424], [5.908, 7.912, 23.831], [2.725, 4.083, 14.781], [8.339, 7.006, 19.283], [6.484, 2.436, 20.236], [6.228, 0.297, 22.044], [4.468, 4.128, 22.698], [2.597, 1.106, 15.506], [3.356, 6.573, 24.223], [2.742, 4.091, 21.572], [4.399, 7.881, 18.864], [10.267, 0.634, 18.755], [8.391, 9.299, 23.123], [9.735, 0.833, 22.566], [0.443, 2.467, 14.563], [8.747, 2.429, 24.801], [6.511, 1.287, 16.948], [1.683, 5.668, 22.189], [4.303, 1.319, 23.248], [1.791, 2.826, 16.11], [10.103, 6.177, 17.815], [8.025, 0.957, 23.682], [9.027, 0.07, 17.212], [10.071, 9.263, 21.833], [8.149, 4.084, 23.896], [1.778, 4.484, 17.521], [1.166, 1.133, 20.44], [4.997, 10.189, 14.99], [2.306, 7.7, 22.979], [1.301, 9.632, 22.727], [4.62, 1.011, 16.33], [4.748, 4.713, 14.835], [8.871, 7.768, 10.814], [3.266, 1.695, 13.005], [7.282, 0.434, 13.775], [9.322, 9.956, 20.023], [4.988, 6.812, 14.146], [9.691, 4.803, 14.543], [1.486, 9.931, 11.773], [1.202, 5.514, 13.757], [2.235, 8.107, 10.382], [5.15, 2.781, 15.303], [4.011, 8.089, 16.35], [6.634, 10.396, 19.334], [0.978, 8.046, 20.614], [8.06, 6.388, 14.462], [0.494, 9.975, 14.456], [4.206, 0.026, 18.056]]}, "run_times": ["melt and quench of 2 cells with the learned potential PET-MAD, 64 runs (160 atoms): 2,040 to 4,809 s each on 4 vCPUs (AMD EPYC, Intel Xeon).", "r²SCAN relaxation, 128 runs (160 atoms): 93 to 1,182 s each on 16 vCPUs (AMD EPYC, Intel Xeon).", "HSE06 single point, 4 runs (160 atoms): 399 to 710 s each on 16 vCPUs (AMD EPYC, Intel Xeon)."]}